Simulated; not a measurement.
{"formula": "Ce7Ni3", "space_group": "P6_3mc", "property": "the elastic constants, and the bulk, shear and Young's moduli", "method": {"name": "small strains, starting from the crystal as relaxed in LDA", "program": "our DFT code", "run_in": "LDA", "as_run": ["Our DFT code strained the relaxed crystal, in LDA."], "in_general": "The cell is strained slightly along each independent direction, its atoms are relaxed, and the elastic constants are read from the stresses, in the ground state's own method and magnetic order. The moduli are Hill's means for a dense polycrystal at 0 K. They say how a perfect crystal gives at first, and nothing of when it yields or breaks. Our DFT code, VASP or ABINIT gives the forces and stresses, and our own scripts fit the constants to them. Outside our DFT code they also relax the atoms, and they correct VASP's stress for its cutoff."}, "notes": ["Our DFT code strained the relaxed crystal, in LDA."], "caution": "Some of these results are doubtful; see the notes after them.", "structure": {"cell": {"a": 9.149, "c": 5.821}, "sites": [["Ce", "2b", "1/3", "2/3", 0], ["Ce", "6c", 0.1318, 0.8682, 0.1887], ["Ce", "6c", 0.4588, 0.5412, 0.4395], ["Ni", "6c", 0.1864, 0.8136, 0.7211]], "relaxed_in": "LDA", "starting_structure": "a measured one from the Crystallography Open Database"}, "values": {"bulk_modulus_in_GPa": null, "shear_modulus_in_GPa": null, "Young's_modulus_in_GPa": null}, "notes_on_the_results": {"notes": ["Stiffness: a strain of about 2% moves atoms by up to 0.31 Å, too far for the stresses to be taken as linear in it, so there are no reliable elastic constants. The crystal is very soft along that motion, or unstable. Atoms of the site Ce2 move furthest, one of them roughly along [012], under the strain ε₁ = −0.5%, ε₂ = −1.5%, ε₄ = −1.5%, ε₅ = +2.6%, ε₆ = −1.7% (x along a and y in the plane of a and b).", "A linear fit to the stresses all the same gives, in GPa, C₁₁ = 56.8, C₁₂ = 43.6, C₁₃ = 62.2, C₃₃ = 101, C₄₄ = 6.4 (atoms relaxed under strains of about 2%, x along a and y in the plane of a and b). Hill's mean of those gives a bulk modulus of 53.1 GPa and a shear modulus of 6.8 GPa. These numbers may be far off, and don't count as results."]}, "run_times": {"this_calculation": ["Our DFT code, LDA relaxation in a fixed cell for the elastic constants, 4 runs (20 atoms, 768 k-points): from 4.9 min (5 steps) to 95 min (19 steps) on 16 vCPUs (AMD EPYC), summing to 2.7 h."]}}